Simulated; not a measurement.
{"formula": "CuHg2BS4", "space_group": "I-4", "property": "surface energy and band edges", "of": {"face": "(1 0 2)", "terminations": ["S, with CuHg2BS at 0.35 Å beneath it as cut", "2 S, with CuHg2BS at 0.19 Å beneath it as cut"]}, "method": {"name": "r²SCAN on a slab, with HSE06 for the band edges that are marked so", "program": "dft", "known_error": "In our tests on ten faces, ionisation energies were on average 0.4 eV off in HSE06 and 0.8 in r²SCAN, and up to 1.1 and 1.7 too low (MgO), and seven faces' affinities 0.3 and 0.4 eV off on average, and up to 0.9 and 1.2; the surface energy is untested."}, "notes": ["The cut breaks 4.9 Hg–S (2.55 to 2.61 Å), 2.4 B–S (1.94 Å) and 2.4 Cu–S (2.29 Å) bonds per nm², for the two new faces together.", "The slab's two sides differ, so its energy and stress are their means, and any pair of numbers is in the order of the terminations.", "The slab is bare and stoichiometric. A learned potential (PET-OMat) chose its cut and starting positions, from which r²SCAN relaxed it, with its middle held. A reconstruction may have been missed.", "The values leave out spin–orbit coupling.", "The remaining notes are on the crystal's structure and ground state.", "r²SCAN puts Cu's and Ag's filled d levels too high, so such a compound's gap is typically 0.6 to 1.1 eV too narrow, and can close."], "structure": {"cell": {"a": 5.493, "c": 10.195}, "sites": [["Cu", "2a", 0, 0, 0], ["Hg", "2b", 0, 0, 0.5], ["Hg", "2c", 0, 0.5, 0.25], ["B", "2d", 0, 0.5, 0.75], ["S", "8g", 0.1786, 0.2794, 0.8638]], "relaxed_in": "r²SCAN", "starting_structure": "a calculated one from the Alexandria database", "slab": {"atoms": 72, "thickness_A": 16.8, "surface_cell": {"a": 5.49, "b": 14.99, "gamma": 90.0}}}, "values": {"mean_surface_energy_J_per_m2": 0.28, "ionisation_energy_eV": [5.43, 5.43], "electron_affinity_eV": [4.99, 4.99], "ionisation_energy_hse06_eV": [5.97, 5.99], "electron_affinity_hse06_eV": [4.72, 4.73], "mean_tensile_surface_stress_averaged_over_directions_N_per_m": 0.1, "outer_atoms_move_out_from_slab_middle_A": [{"S": 0.19}, {"S": {"least": -0.04, "greatest": 0.22}}]}, "ground_state": {"method": "r²SCAN", "program": "dft", "energy_above_hull_meV_per_atom": 34, "magnetic_order": "none"}, "run_times": {"this_property": ["The learned potential PET-OMat, first guess at the structure, which DFT may not use (8 atoms): 8 s on 4 vCPUs (Intel Xeon).", "The learned potential PET-OMat, screening and relaxations of candidate slabs, 4 runs (at most 128 atoms): from 83 s (1 face) to 6.0 min (14 faces) on 16 vCPUs, summing to 11 min.", "r²SCAN relaxation in a fixed cell (32 atoms, 15 k-points, cell with vacuum, 8 steps): 94 s on 16 vCPUs (Intel Xeon).", "r²SCAN single point, 4 runs: from 17 s (8 atoms, 225 k-points) to 2.5 min (32 atoms, 18 k-points, cell with vacuum) on 4 vCPUs (Intel Xeon), summing to 3.8 min.", "r²SCAN relaxation in a fixed cell, 3 runs (cell with vacuum): from 78 s (48 atoms, 10 k-points, 6 steps) to 2.6 min (72 atoms, 10 k-points, 6 steps) on 16 vCPUs (Intel Xeon), summing to 6.2 min.", "r²SCAN single point, 18 runs: from 21 s (16 atoms, 108 k-points) to 12 min (144 atoms, 20 k-points, cell with vacuum) on 16 vCPUs (Intel Xeon), summing to 42 min.", "r²SCAN single point, 3 runs: from 32 s (8 atoms, 252 k-points) to 64 s (32 atoms, 6 k-points, cell with vacuum) on 4 vCPUs (Intel Xeon), summing to 2.5 min.", "r²SCAN single point with band energies, 2 runs (cell with vacuum): 1.8 min (48 atoms, 18 k-points, bands at 18 k-points) and 4.6 min (72 atoms, 12 k-points, bands at 22 k-points) on 16 vCPUs (Intel Xeon).", "r²SCAN single point with band energies, 2 runs (8 atoms, bands at 1 k-point): 14 s (5×5×5 k-mesh) and 15 s (128 k-points) on 4 vCPUs (Intel Xeon).", "HSE06 single point with band energies (8 atoms, 5×5×5 k-mesh, bands at 2 k-points): 38 s on 16 vCPUs (AMD EPYC).", "HSE06 single point, 2 runs (6 k-points, cell with vacuum): 2.7 min (32 atoms) and 6.8 min (48 atoms) on 16 vCPUs (Intel Xeon).", "Together these used 21 vCPU-hours.", "These runs were for 6 cuts of its faces together."]}}